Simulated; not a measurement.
{"series": "The ions of MH3Ph, in the gas", "what_changes": "the central atom, M", "about": "These values are gathered from the members' own records, and the series may have further members that aren't given here. A pair of members is compared in the methods that have both. The methods disagree on it if two put it in opposite orders, each by more than any stated margin, and it's otherwise too close to tell if one is within that margin. Signs are counted likewise. A percentage is null where the mean size is within the margin. Agreement between methods doesn't show that they're right.", "quantities": [{"quantity": "the vertical ionisation energy, in eV", "methods_and_checks": ["Single points in PySCF, in a triple-zeta basis with diffuse functions (quadruple zeta for CCSD(T)), on ωB97X-D3(BJ) structures, with a shared spin–orbit shift and, unless the value is vertical, zero-point energy. A member may never have been made. The check that follows covers only the members that are marked as within it. On 58 measured vertical ionisation energies of main-group molecules (all closed-shell, and mostly halides, hydrides and organics), ωB97M-V is off by a mean of 0.14 eV (1.3%), which passes the limit of 3% that was set beforehand, as do its trends."], "members": [{"member": "SiH3Ph", "ωB97M-V": 9.23, "PBE0-D3(BJ)": 9.14, "r²SCAN-D4": 9.08, "B2GP-PLYP-D3(BJ)": 9.28, "CCSD(T)": 9.38}, {"member": "GeH3Ph", "ωB97M-V": 9.15, "PBE0-D3(BJ)": 9.06, "r²SCAN-D4": 8.99, "B2GP-PLYP-D3(BJ)": 9.21, "CCSD(T)": 9.3}, {"member": "SnH3Ph", "ωB97M-V": 9.13, "PBE0-D3(BJ)": 9.04, "r²SCAN-D4": 8.95, "B2GP-PLYP-D3(BJ)": 9.18, "CCSD(T)": 9.28}], "agreement": {"margin": 0.05, "all methods": {"on_each_member's_sign": {"agree": 3, "disagree": 0}, "on_each_pair's_order": {"agree": 2, "disagree": 0, "too_close_to_tell": 1}}, "PBE0-D3(BJ) against ωB97M-V": {"on_each_member's_sign": {"agree": 3, "disagree": 0}, "on_each_pair's_order": {"agree": 2, "disagree": 0, "too_close_to_tell": 1}, "mean_difference": -0.09, "mean_absolute_difference_as_percent_of_the_mean_size": 1.0, "mean_absolute_difference_in_changes_between_members_as_percent_of_their_mean_size": 0.0}, "r²SCAN-D4 against ωB97M-V": {"on_each_member's_sign": {"agree": 3, "disagree": 0}, "on_each_pair's_order": {"agree": 2, "disagree": 0, "too_close_to_tell": 1}, "mean_difference": -0.163, "mean_absolute_difference_as_percent_of_the_mean_size": 1.8, "mean_absolute_difference_in_changes_between_members_as_percent_of_their_mean_size": 30.0}, "B2GP-PLYP-D3(BJ) against ωB97M-V": {"on_each_member's_sign": {"agree": 3, "disagree": 0}, "on_each_pair's_order": {"agree": 2, "disagree": 0, "too_close_to_tell": 1}, "mean_difference": 0.0533, "mean_absolute_difference_as_percent_of_the_mean_size": 0.6, "mean_absolute_difference_in_changes_between_members_as_percent_of_their_mean_size": 10.0}, "CCSD(T) against ωB97M-V": {"on_each_member's_sign": {"agree": 3, "disagree": 0}, "on_each_pair's_order": {"agree": 2, "disagree": 0, "too_close_to_tell": 1}, "mean_difference": 0.15, "mean_absolute_difference_as_percent_of_the_mean_size": 1.6, "mean_absolute_difference_in_changes_between_members_as_percent_of_their_mean_size": 0.0}}}, {"quantity": "the adiabatic ionisation energy, in eV", "methods_and_checks": ["Single points in PySCF, in a triple-zeta basis with diffuse functions (quadruple zeta for CCSD(T)), on ωB97X-D3(BJ) structures, with a shared spin–orbit shift and, unless the value is vertical, zero-point energy. A member may never have been made. Each ion has the lowest form that any start reached. Other isomers weren't searched for, and may lie lower. The check that follows covers only the members that are marked as within it. On 34 measured adiabatic ionisation energies of main-group molecules (mostly small hydrides, halides and alkyls, and none of Ga, In, Sn or Zn), ωB97M-V is off by a mean of 0.16 eV (1.6%), which passes the limit of 3% that was set beforehand, as do its trends."], "members": [{"member": "SiH3Ph", "ωB97M-V": 8.96, "PBE0-D3(BJ)": 8.92, "r²SCAN-D4": 8.86, "B2GP-PLYP-D3(BJ)": 9.03, "CCSD(T)": 9.11}, {"member": "GeH3Ph", "ωB97M-V": 8.9, "PBE0-D3(BJ)": 8.85, "r²SCAN-D4": 8.79, "B2GP-PLYP-D3(BJ)": 8.97, "CCSD(T)": 9.05}, {"member": "SnH3Ph", "ωB97M-V": 8.83, "PBE0-D3(BJ)": 8.74, "r²SCAN-D4": 8.64, "B2GP-PLYP-D3(BJ)": 8.89, "CCSD(T)": 8.96}], "agreement": {"margin": 0.05, "all methods": {"on_each_member's_sign": {"agree": 3, "disagree": 0}, "on_each_pair's_order": {"agree": 3, "disagree": 0}}, "PBE0-D3(BJ) against ωB97M-V": {"on_each_member's_sign": {"agree": 3, "disagree": 0}, "on_each_pair's_order": {"agree": 3, "disagree": 0}, "mean_difference": -0.06, "mean_absolute_difference_as_percent_of_the_mean_size": 0.7, "mean_absolute_difference_in_changes_between_members_as_percent_of_their_mean_size": 38.5}, "r²SCAN-D4 against ωB97M-V": {"on_each_member's_sign": {"agree": 3, "disagree": 0}, "on_each_pair's_order": {"agree": 3, "disagree": 0}, "mean_difference": -0.133, "mean_absolute_difference_as_percent_of_the_mean_size": 1.5, "mean_absolute_difference_in_changes_between_members_as_percent_of_their_mean_size": 69.2}, "B2GP-PLYP-D3(BJ) against ωB97M-V": {"on_each_member's_sign": {"agree": 3, "disagree": 0}, "on_each_pair's_order": {"agree": 3, "disagree": 0}, "mean_difference": 0.0667, "mean_absolute_difference_as_percent_of_the_mean_size": 0.7, "mean_absolute_difference_in_changes_between_members_as_percent_of_their_mean_size": 7.7}, "CCSD(T) against ωB97M-V": {"on_each_member's_sign": {"agree": 3, "disagree": 0}, "on_each_pair's_order": {"agree": 3, "disagree": 0}, "mean_difference": 0.143, "mean_absolute_difference_as_percent_of_the_mean_size": 1.6, "mean_absolute_difference_in_changes_between_members_as_percent_of_their_mean_size": 15.4}}}, {"quantity": "the peak of the total cross section for ionisation by electrons, in Å²", "methods_and_checks": ["The binary-encounter-Bethe (BEB) model, on PySCF's Hartree–Fock orbitals with its threshold moved to DFT's ionisation energy, or on G₀W₀'s levels from ωB97X-D3(BJ). Both have core potentials beyond Ne. On 13 measured peak cross sections of main-group molecules (etchants, CO2 and halides of Si, Ga, Ge and Sn), BEB on Hartree–Fock's levels is off by a mean of 1.54 Å² (20.6%), and it misses the limits that were set beforehand (20% in values, 50% in their differences, and 85% of those with the right sign). On those 13, BEB on G₀W₀'s levels is off by 22.7%, and misses the limits too. On 7 more (alcohols, oxides of nitrogen and C2H2), which are too few to judge, the two are off by 12.5% and 20.6%, or 16.1% and 19.5% with a rough value for SiMe4."], "members": [{"member": "SiH3Ph", "BEB on Hartree–Fock's levels": 16.5, "BEB on G₀W₀'s levels": 18.4}, {"member": "GeH3Ph", "BEB on Hartree–Fock's levels": 16.8, "BEB on G₀W₀'s levels": 18.7}, {"member": "SnH3Ph", "BEB on Hartree–Fock's levels": 17.4, "BEB on G₀W₀'s levels": 19.4}], "agreement": {"BEB on G₀W₀'s levels against BEB on Hartree–Fock's levels": {"on_each_member's_sign": {"agree": 3, "disagree": 0}, "on_each_pair's_order": {"agree": 3, "disagree": 0}, "mean_difference": 1.93, "mean_absolute_difference_as_percent_of_the_mean_size": 11.4, "mean_absolute_difference_in_changes_between_members_as_percent_of_their_mean_size": 11.1}}}, {"quantity": "the mean static electronic polarisability, in Å³", "methods_and_checks": ["ωB97M-V without its VV10 term, in PySCF, with all electrons in x2c-TZVPPall and diffuse functions. The polarisability is the electronic part alone, from the dipole in small static fields. The check that follows covers only the members that are marked as within it. On 16 measured polarisabilities (of hydrides, halides, three metallocenes and OsO4), ωB97M-V is off by a mean of 0.31 Å³ (3.6%), which passes the limit of 6% that was set beforehand, as do its trends."], "members": [{"member": "SiH3Ph", "ωB97M-V": 14.6}, {"member": "GeH3Ph", "ωB97M-V": 15.2}, {"member": "SnH3Ph", "ωB97M-V": 16.6}]}]}